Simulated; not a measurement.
{"formula": "Ba3(PO4)2", "space_group": "R-3m", "property": "Seebeck coefficient against doping and temperature", "of": {"carriers": "holes"}, "method": {"name": "Boltzmann equation at a constant relaxation time, on r²SCAN's bands with spin–orbit coupling", "program": "The DFT code and BoltzTraP2 26.3.1"}, "notes": ["BoltzTraP2 interpolated the bands from 76 k-points that symmetry leaves distinct, and misses further points near the edges by about 1 meV.", "Each mass is that of one parabolic band with as many holes and the same conductivity or Seebeck coefficient.", "The values without an axis are for grains of all orientations side by side.", "While one sign of carrier conducts, the coefficient depends on how the relaxation time changes with energy, and not on its length. The second set of values has scattering in proportion to the density of states, which in doped crystals missed measurements by more, nearly always falling short, and sometimes had the wrong sign.", "Doping only moves the Fermi level in the static crystal's bands, which is crude at 10²¹ per cm³. Phonon drag and polarons are left out, and whether the crystal can be so doped or so heated isn't calculated.", "The remaining notes are on the crystal's structure and ground state.", "The gap in r²SCAN is typically 20 to 30% too narrow, by our tests."], "caution": "Some of these results are doubtful; see the notes after them.", "structure": {"cell": {"a": 5.613, "c": 21.063}, "sites": [["Ba", "3a", 0, 0, 0], ["Ba", "6c", 0, 0, 0.2088], ["P", "6c", 0, 0, 0.4075], ["O", "6c", 0, 0, 0.3345], ["O", "18h", 0.1501, 0.8499, 0.5674]], "relaxed_in": "r²SCAN", "starting_structure": "a measured one from the Crystallography Open Database"}, "values": {"net_doping_per_cm3": [1e+18, 1e+19, 1e+20, 1e+21], "seebeck_coefficient_microvolt_per_K": {"300 K": [683, 486, 294, 136], "600 K": [792, 594, 396, 207], "900 K": [835, 637, 438, 242]}, "seebeck_coefficient_with_scattering_by_density_of_states_microvolt_per_K": {"300 K": [580, 383, 196, 49], "600 K": [705, 507, 310, 128], "900 K": [772, 574, 376, 185]}, "seebeck_coefficient_by_axis_microvolt_per_K": {"a": {"300 K": [685, 487, 296, 139], "600 K": [796, 597, 400, 210], "900 K": [842, 644, 446, 250]}, "c": {"300 K": [682, 485, 293, 134], "600 K": [789, 591, 394, 204], "900 K": [830, 631, 433, 236]}}, "conductivity_over_relaxation_time_1e18_per_ohm_m_s": {"300 K": [0.0088, 0.088, 0.86, 7.1], "600 K": [0.0054, 0.054, 0.53, 4.8], "900 K": [0.0036, 0.036, 0.36, 3.4]}, "conductivity_over_relaxation_time_by_axis_1e18_per_ohm_m_s": {"a": {"300 K": [0.0054, 0.054, 0.53, 4.4], "600 K": [0.0034, 0.034, 0.33, 3.0], "900 K": [0.0023, 0.023, 0.23, 2.2]}, "c": {"300 K": [0.016, 0.16, 1.5, 12], "600 K": [0.0094, 0.094, 0.93, 8.3], "900 K": [0.0062, 0.062, 0.62, 5.7]}}, "fermi_level_below_the_valence_band_top_eV": {"300 K": [-0.13, -0.07, -0.01, 0.07], "600 K": [-0.35, -0.23, -0.11, 0.02], "900 K": [-0.59, -0.42, -0.24, -0.05]}, "conductivity_mass_in_electron_masses": {"300 K": [3.2, 3.2, 3.3, 4.0], "600 K": [5.2, 5.2, 5.3, 5.9], "900 K": [7.7, 7.8, 7.8, 8.4]}, "seebeck_mass_in_electron_masses": {"300 K": [4.4, 4.4, 4.5, 5.3], "600 K": [5.0, 5.0, 5.1, 5.1], "900 K": [4.7, 4.7, 4.7, 4.6]}, "highest_power_factor_over_relaxation_time_1e10_W_per_m_K2_s": {"300 K": 13, "600 K": 20, "900 K": 20}, "doping_at_that_power_factor_per_cm3": {"300 K": 1e+21, "600 K": 1e+21, "900 K": 1e+21}, "seebeck_coefficient_at_that_power_factor_microvolt_per_K": {"300 K": 136, "600 K": 207, "900 K": 242}, "gap_of_these_bands_eV": 5.92}, "ground_state": {"method": "r²SCAN", "program": "dft", "energy_above_hull_meV_per_atom": 0, "magnetic_order": "none"}, "notes_on_the_results": {"notes": ["The bands have a gap of 5.92 eV, against a gap of 5.94 eV without spin–orbit coupling.", "Within 0.3 eV of their top, the valence bands have maxima at the zone-boundary point k = (0, 0, 1.5) (one valley) and at the zone-boundary point k = (0, 0, 1.5) (one valley, 0.03 eV lower). Here k is in the reciprocal axes of the conventional cell. Valleys with a barrier of under 15 meV between them count as one.", "The highest power factor is sought among the dopings of 10¹⁷ to 10²¹ per cm³ that give the coefficient the carriers' own sign, and leave the Fermi level within 0.5 eV of the gap. At 300, 600 and 900 K it is still rising at one of those limits."], "on_the_method": {"known_error": "In our only tests with gaps over 1 eV in r²SCAN, on three oxides and TiCoSb, whose gaps reach 2.2 eV, it fell short of all 14 measured coefficients, typically by a third."}}, "run_times": {"this_property": ["r²SCAN+SOC single point with band energies, 3 runs (13 atoms, 4×4×4 k-mesh): from 9 s (bands at 10 k-points) to 17 s (bands at 58 k-points) on 16 vCPUs (AMD EPYC), summing to 37 s.", "BoltzTraP2, band interpolation and Boltzmann transport (13 atoms, 13 bands, 76 irreducible k-points): 6 s on 4 vCPUs (AMD EPYC).", "BoltzTraP2, band interpolation and search for valleys (13 atoms, 13 bands, 76 irreducible k-points): 2 s on 4 vCPUs (AMD EPYC).", "Together these used 10 vCPU-minutes."]}}